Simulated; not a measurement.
{"formula": "K4MgU3O12", "space_group": "Im-3m", "property": "electric field gradients and quadrupole couplings", "method": {"name": "r²SCAN", "program": "dft", "known_error": "In our tests on 74 crystals, 83 quadrupole couplings of various elements lay typically 10% from the measured ones, and within 25% four times in five, though small ones can be far off."}, "notes": ["The gradients are for atoms at rest. Vzz is the tensor's principal value of largest size. A coupling is the size of eQVzz/h, for the isotope's tabulated quadrupole moment Q (Stone, IAEA, INDC(NDS)-0833, 2021). A site's number counts its element's sites in the structure's order. The gradients are calculated with harder PAW data than usual, which can change the gradients at elements other than U by about a tenth.", "Spin–orbit coupling is left out, which can move the gradients at and beside U. In our tests it moved some heavy elements' by next to nothing, and Bi's in Bi₂Se₃ by over half.", "The remaining notes are on the crystal's structure and ground state.", "Where empty 5f levels set the gap, that in r²SCAN can be far narrower than a hybrid functional's, and we haven't tested it against measurement.", "With spin–orbit coupling a gap in r²SCAN is usually too narrow, so it needn't be nearer the real one than the gap without."], "values": {"sites": {"K": {"Vzz_1e21_V_per_m2": -0.52, "asymmetry": 0.0, "isotope": "39K", "quadrupole_coupling_size_MHz": 0.752, "highest_NQR_line_MHz": 0.376}, "Mg": {"Vzz_1e21_V_per_m2": 0.0}, "U": {"Vzz_1e21_V_per_m2": 25.6, "asymmetry": 0.0, "Vzz_axis": "along ⟨100⟩ (towards a neighbouring O)"}, "O1": {"Vzz_1e21_V_per_m2": 2.19, "asymmetry": 0.0, "isotope": "17O", "quadrupole_coupling_size_MHz": 1.36, "highest_NQR_line_MHz": 0.407}, "O2": {"Vzz_1e21_V_per_m2": 2.45, "asymmetry": 0.0, "isotope": "17O", "quadrupole_coupling_size_MHz": 1.52, "highest_NQR_line_MHz": 0.455}}}, "structure": {"cell": {"a": 8.468}, "sites": [["K", "8c", 0.25, 0.25, 0.25], ["Mg", "2a", 0, 0, 0], ["U", "6b", 0, 0.5, 0.5], ["O", "12d", 0.25, 0, 0.5], ["O", "12e", 0.2657, 0, 0]], "relaxed_in": "r²SCAN", "starting_structure": "a calculated one from the Alexandria database"}, "ground_state": {"method": "r²SCAN", "program": "dft", "energy_above_hull_meV_per_atom": 16, "magnetic_order": "none"}, "notes_on_the_results": {"notes": ["Among the atoms of U, Vzz lies along 3 different directions."]}, "run_times": {"this_property": ["r²SCAN single point with electric field gradients (20 atoms, 5×5×5 k-mesh, 800 eV cutoff): 68 s on 4 vCPUs (Intel Xeon)."]}}